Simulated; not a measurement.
{"formula": "SrAu11Zn", "space_group": "C2/m", "property": "optical response and colour of a metal", "method": {"name": "r²SCAN", "program": "dft", "known_error": "In our tests on 21 metals, its reflectance near 633 nm missed the measured one by 4 percentage points in the median, but by 19 to 28 in copper, TiN and AuAl₂, and in an earlier test by 38 in VN."}, "notes": ["The spectrum is that of independent particles, without local fields or spin–orbit coupling. The free electrons' damping isn't calculated, but taken as 0.1 eV. The transitions between bands are smeared by 0.1 eV, and their lifetimes, which would smooth peaks and dips, are left out.", "A reflectance is a flat surface's at normal incidence, and the colour is that of its mirror reflection in daylight. They and ε are means over polarisations. The film is free-standing and has that mean ε, and the sunlight is AM1.5G. The sphere is far smaller than the wavelength, and a value for a range is a mean over photon energy.", "r²SCAN puts the filled d bands of Au too high, so any transitions from them begin too low, in a true metal by some tenths of an eV.", "The lowest plasmon is taken as the first energy at which ε₁ rises through zero with an ε₂ under 2, or under 5 if that zero is sharp."], "values": {"unscreened_plasma_energy_of_free_electrons_eV": 5.51, "least_unscreened_plasma_energy_over_polarisations_eV": 4.9, "polarisation_of_plasmon_and_onset": "in the direction in which the crystal conducts best", "lowest_plasmon_eV": null, "interband_onset_eV": null, "reflectance_percent": {"450 nm": 49, "550 nm": 64, "633 nm": 73, "650 nm": 74}, "permittivity_at_633_nm": {"ε1": -13, "ε2": 11}, "interband_ε2": {"0.5 eV": 84, "0.75 eV": 50, "1 eV": 38, "1.25 eV": 32, "1.5 eV": 20, "2 eV": 9.8, "3 eV": 7.8, "5 eV": 5.1}, "plasmonic_quality_−ε1/ε2_at_633_nm": 1.2, "colour_CIELAB": {"L*": 84, "a*": 3, "b*": 14, "C*": 14}, "sunlight_absorbed_by_an_opaque_piece_percent": 29, "daylight_through_a_10_nm_film_percent": 39, "width_of_hyperbolic_range_eV": 0.0, "absorption_of_a_small_sphere_in_water_um2_per_um3": {"400 to 700 nm": 27, "700 to 1350 nm": 3.3}, "mean_interband_ε2_from_800_to_2500_nm": 41}, "structure": {"cell": {"a": 5.524, "b": 13.374, "c": 7.076, "beta": 109.22}, "sites": [["Sr", "2a", 0, 0, 0], ["Au", "2c", 0, 0, 0.5], ["Au", "4e", 0.25, 0.25, 0], ["Au", "8j", 0.0871, 0.3936, 0.2235], ["Au", "8j", 0.156, 0.1741, 0.3518], ["Zn", "2d", 0, 0.5, 0.5]], "relaxed_in": "r²SCAN", "starting_structure": "a calculated one from the Alexandria database"}, "ground_state": {"method": "r²SCAN", "program": "dft", "energy_above_hull_meV_per_atom": 9, "magnetic_order": "none"}, "notes_on_the_results": {"notes": ["The free electrons' plasma energy is 5.51 eV (6.0 at 25° from c, 5.6 along b and 4.9 at 44° from a). The plasmon is given for light polarised in the direction in which the crystal conducts best. That polarisation's ε₁ first rises through zero at 6.08 eV, but with an ε₂ of 3.4 that is too damped to count as a plasmon. With such a loss a zero counts only if its width is under a fifth of its energy, and this one's width is more than that energy. That polarisation has no plasmon up to 22 eV.", "For light polarised in the direction in which the crystal conducts best, the ε₂ of the transitions between bands is already over 1 at 0.3 eV, the lowest energy that is looked at, so no onset is given.", "At 633 nm, depending on the polarisation, the reflectance runs from 72 to 74%, a contrast of 2 points.", "The absorption of a small sphere of it in water has no strong, clear peak between 0.5 and 5 eV, but rises to 86 μm² per μm³ by 5 eV. The sphere's plasmon needs ε₁ near −3.5 and a small ε₂.", "From 6.02 eV to 6.48 eV, ε₁ is negative for one polarisation and positive for another. But to count as hyperbolic it has to be larger in size than ε₂ in both, and no such range is 0.05 eV wide. Within that stretch it comes nearest at 6.24 eV, where ε is −0.29 + 3.1i perpendicular to the bc plane and 0.31 + 3.4i along c."]}, "run_times": {"this_property": ["r²SCAN single point with independent-particle optics (13 atoms, 240 k-points, 194 bands, k·p interpolation between the k-points): 2.5 min on 16 vCPUs (AMD EPYC)."]}}